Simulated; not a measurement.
{"formula": "In7AlP8", "space_group": "F-43m", "property": "shifts of the vibrations at Γ with pressure", "method": {"name": "harmonic modes at Γ, from force constants by displacements in r²SCAN+rVV10, in cells with 2% less and more volume, with the shape and atoms relaxed", "program": "The DFT code, with our own scripts for the modes and their slopes", "known_error": "In our tests on 14 insulators without moments, half of 62 measured slopes, all under 10 cm⁻¹ per GPa, were met within 0.4, and nine in ten within 1.1."}, "notes": ["A Grüneisen parameter is −d ln ν/d ln V, and a slope is that times the frequency over the bulk modulus, both at zero pressure and 0 K.", "In our tests, two codes' Grüneisen parameters differed by up to 0.15 for lines above 170 cm⁻¹, and mostly by up to 0.4 for those from 90 to 150, and none under 90 was compared. For a line near 90 cm⁻¹ that pressure softens fast, they were −5.9 and −4.4.", "Polar modes are taken at their transverse frequencies.", "The remaining notes are on the crystal's structure and ground state.", "The gap in r²SCAN+rVV10 is typically 20 to 30% too narrow, by our tests."], "structure": {"cell": {"a": 11.663}, "sites": [["In", "4a", 0, 0, 0], ["In", "24g", 0.0006, 0.25, 0.25], ["Al", "4b", 0.5, 0.5, 0.5], ["P", "16e", 0.3806, 0.3806, 0.3806], ["P", "16e", 0.875, 0.875, 0.875]], "relaxed_in": "r²SCAN+rVV10", "starting_structure": "an ordered model of a disordered alloy, made by putting other elements into a structure from the Materials Project or the Crystallography Open Database and relaxing it with the learned potential PET-OMat"}, "values": {"highest_mode_slope_cm-1_per_GPa": 8.7, "highest_mode_gruneisen_parameter": 1.66, "least_gruneisen_parameter_of_modes_from_50_cm-1": -1.9, "modes": [{"frequency_cm-1": 54, "symmetry": "T1", "allowed_in": "neither Raman nor infrared", "gruneisen_parameter": -1.7, "slope_cm-1_per_GPa": -1.3, "kinetic_energy_and_motion": "In 82%, P 18%"}, {"frequency_cm-1": 55, "symmetry": "E", "allowed_in": "Raman", "gruneisen_parameter": -1.6, "slope_cm-1_per_GPa": -1.2, "kinetic_energy_and_motion": "In 83%, P 17%"}, {"frequency_cm-1": 56, "symmetry": "T2", "allowed_in": "Raman and infrared", "gruneisen_parameter": -1.9, "slope_cm-1_per_GPa": -1.5, "kinetic_energy_and_motion": "In 80%, P 18%"}, {"frequency_cm-1": 67, "symmetry": "T1", "allowed_in": "neither Raman nor infrared", "gruneisen_parameter": -1.6, "slope_cm-1_per_GPa": -1.5, "kinetic_energy_and_motion": "In 86%"}, {"frequency_cm-1": 88, "symmetry": "T2", "allowed_in": "Raman and infrared", "gruneisen_parameter": -1.0, "slope_cm-1_per_GPa": -1.3, "kinetic_energy_and_motion": "In 66%, P 21%"}, {"frequency_cm-1": 166, "symmetry": "A1", "allowed_in": "Raman", "gruneisen_parameter": 0.8, "slope_cm-1_per_GPa": 1.8, "kinetic_energy_and_motion": "In 98%"}, {"frequency_cm-1": 177, "symmetry": "T2", "allowed_in": "Raman and infrared", "gruneisen_parameter": 0.87, "slope_cm-1_per_GPa": 2.1, "kinetic_energy_and_motion": "In 98%"}, {"frequency_cm-1": 226, "symmetry": "T2", "allowed_in": "Raman and infrared", "gruneisen_parameter": 0.93, "slope_cm-1_per_GPa": 2.9, "kinetic_energy_and_motion": "In 45%, P 30%, Al 25%"}, {"frequency_cm-1": 305, "symmetry": "T2", "allowed_in": "Raman and infrared", "gruneisen_parameter": 1.27, "slope_cm-1_per_GPa": 5.3, "kinetic_energy_and_motion": "P 83%, In 17%; stretches In–P"}, {"frequency_cm-1": 306, "symmetry": "E", "allowed_in": "Raman", "gruneisen_parameter": 1.33, "slope_cm-1_per_GPa": 5.6, "kinetic_energy_and_motion": "P 86%; stretches In–P"}, {"frequency_cm-1": 306, "symmetry": "T1", "allowed_in": "neither Raman nor infrared", "gruneisen_parameter": 1.42, "slope_cm-1_per_GPa": 6.0, "kinetic_energy_and_motion": "P 83%, In 17%; stretches In–P"}, {"frequency_cm-1": 322, "symmetry": "T2", "allowed_in": "Raman and infrared", "gruneisen_parameter": 1.35, "slope_cm-1_per_GPa": 5.9, "kinetic_energy_and_motion": "P 85%, In 15%; stretches In–P"}, {"frequency_cm-1": 327, "symmetry": "T1", "allowed_in": "neither Raman nor infrared", "gruneisen_parameter": 1.38, "slope_cm-1_per_GPa": 6.2, "kinetic_energy_and_motion": "P 85%; stretches In–P"}, {"frequency_cm-1": 331, "symmetry": "A1", "allowed_in": "Raman", "gruneisen_parameter": 1.33, "slope_cm-1_per_GPa": 6.0, "kinetic_energy_and_motion": "P 100%"}, {"frequency_cm-1": 334, "symmetry": "E", "allowed_in": "Raman", "gruneisen_parameter": 1.23, "slope_cm-1_per_GPa": 5.6, "kinetic_energy_and_motion": "P 98%; stretches In–P"}, {"frequency_cm-1": 341, "symmetry": "T2", "allowed_in": "Raman and infrared", "gruneisen_parameter": 1.3, "slope_cm-1_per_GPa": 6.0, "kinetic_energy_and_motion": "P 96%; stretches In–P"}, {"frequency_cm-1": 343, "symmetry": "A1", "allowed_in": "Raman", "gruneisen_parameter": 1.25, "slope_cm-1_per_GPa": 5.9, "kinetic_energy_and_motion": "P 98%; stretches In–P"}, {"frequency_cm-1": 382, "symmetry": "T2", "allowed_in": "Raman and infrared", "gruneisen_parameter": 1.66, "slope_cm-1_per_GPa": 8.7, "kinetic_energy_and_motion": "Al 57%, P 43%; stretches Al–P"}], "bulk_modulus_GPa": 73}, "ground_state": {"method": "r²SCAN+rVV10", "program": "dft", "energy_above_hull_meV_per_atom": 9, "magnetic_order": "none"}, "notes_on_the_results": {"notes": ["A separate calculation of its harmonic spectrum, by frozen waves, found no imaginary mode at its own wavevectors."]}, "run_times": {"this_property": ["r²SCAN+rVV10 relaxation in a fixed cell, 3 runs (16 atoms, 5×5×5 k-mesh, 3 steps): 12 to 13 s each on 16 vCPUs (AMD EPYC), summing to 37 s.", "r²SCAN+rVV10 finite-difference Γ-point phonons with their ground state, 4 runs (16 atoms): from 52 s (4×4×4 k-mesh) to 2.2 min (6×6×6 k-mesh) on 16 vCPUs (AMD EPYC), summing to 6.8 min.", "Together these used 2.0 vCPU-hours."]}}